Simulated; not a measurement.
{"film": "amorphous In–Ga–Zn oxide (In:Ga:Zn = 5:1:3)", "defect": "an added water molecule", "series": "Water molecules in amorphous In–Ga–Zn oxide (In:Ga:Zn = 5:1:3), from site to site", "method": "Plane-wave PAW DFT in our DFT code, at the one k-point (¼, ¼, ¼) and at the film's own fixed lattice. r²SCAN found the structures, with the middle of a smooth cutoff at 330 eV in the searches and then at 540 eV. HSE06, DD-PBE0 and HISS are single points at those structures, at 510 eV. DD-PBE0 has 1/ε∞ = 0.255 of exact exchange, by the film's calculated ε∞, and HISS is a double range-separated hybrid. An even number of electrons was relaxed without spin, and then tested for a lower magnetic state in r²SCAN, but not in the hybrids. \"HSE06, relaxed\" is no single point, but has each structure converged again in HSE06. At each charge DFT relaxed starting structures about the site. Where a first round of those gave a form of the wanted sort, with an even number of electrons, a learned potential proposed more. The lowest form of that sort was taken, which needn't be the lowest in the cell. Where hops were searched, it then settled, step by step, into any lower minimum that it reaches with its charge kept, either over less than 0.2 eV or, if that minimum is no hop away, by a way no higher than its lowest hop. The film wasn't annealed about it. Only the neutral molecule was searched, whole or split into two hydroxyls. For those, each H in turn was also tried on every O within 6 Å of the chosen one, so they needn't be neighbours. The first starts lay within about 3.5 Å of the chosen O, and were followed wherever they relaxed to. No dispersion correction was added, which would lower a molecule's energy in the film. Its turning and rattling are treated as harmonic vibrations, which is crude in a wide void. A formation energy counts from the free molecule at rest. The edges are from a 2×2×2 mesh through Γ. Electrons that spread over more than a quarter of the atoms are the band's, and give no value. Atoms' charges and spins, lengths and harmonic wavenumbers are r²SCAN's, the last with all but the defect's own atoms held. A free energy adds the ideal gases, those atoms' modes and an O₂'s spin states, less the chosen O's three modes for each O of the film that those atoms include or replace, and no other change in the film's vibrations or edges. To see whether the glass itself had relaxed, each of r²SCAN's forms was undone and relaxed, which can miss a gain. A form one hop away wasn't, and may include one. It's the end of a hop that was recorded, and others may end lower. In, Ga and Zn count as bonded to O, F or N within 2.65, 2.35 and 2.5 Å, and to Cl within 0.35 more. Two anions are bonded within 2.1 Å, or 2.3 with Cl. A metal's count of O leaves out an added O₂. Its bond to O is broken or made if it passes that length by 0.15 Å on both sides. Coordinates are in Å from the middle of the defect's anions, or from the O that has most of a lone hole, as are a form's distances to the chosen site and to other forms. The film's change leaves out any atom that is added or taken out, with its bonds.", "film's_making": "The film is modelled by 6 cubic, periodic and stoichiometric cells of 168 atoms, with no surface and no hydrogen of their own. A learned potential cooled each from a melt, at 10 K/ps from 1,900 to 700 K, at no pressure. 2 more of this film's cells were dropped for beginning to crystallise. r²SCAN relaxed the cells to zero pressure, though a cube keeps a shear stress of about 1 GPa, and aged them: it put a vacancy (neutral, and +2) or a proton at each O, or a hydride beside each metal atom, relaxed, undid that and relaxed again, and kept any form that was over 0.04 eV lower with no O–O or metal–metal bond. A wider search can still find lower ones. A sputtered or ALD film isn't made so, and its structure may differ.", "known_errors": "At 30 sites of ten such defects in three compositions, r²SCAN's search was repeated with up to twice the starts and other random shakes. Of their 55 forms, 51 kept their energy within 0.05 eV. The other four differed by 0.3 to 0.5 eV (20 to 35% of r²SCAN's mean gap), two each way, so a search can miss a lower form. In cells four times as large, relaxed again in r²SCAN at the lower cutoff and with no new search, 55 formation energies moved by 0.13 eV, and 39 levels by 0.12 (root mean squares; both about 9% of that gap). Those of charged added O, of two holes and of two trapped electrons moved by up to 0.5. At the same structures, 16 r²SCAN levels differed in VASP by 0.04 eV, and 47 formation energies by 0.08 (root mean squares; 3 and 6% of that gap).", "lab_check": "No energy or level of this defect in an amorphous film was compared with a measurement, so those and their trends with composition are unchecked. In crystals, the enthalpies of making Zn(OH)₂, GaOOH and In(OH)₃ from their metals' oxides and water vapour were compared with measured ones, at 298 K and with r²SCAN's harmonic modes. HSE06's were 20% off (0.14 eV for each H₂O; a root mean square), within our bar of 0.2 eV, DD-PBE0's 19%, HISS's 18% and r²SCAN's 6%. HSE06's changes between metals were off by 97% of the measured changes (0.2 eV), which misses our bar of 50%, mostly as it binds GaOOH's water too weakly. The other hybrids' were about as far off, and r²SCAN's by 25%.", "cell": {"atoms": "In40 Ga8 Zn24 O96", "side_Å": 12.96, "film's_density_g/cm³": 6.31}, "site": "cell 3, site 89, an O that was chosen beside its cell's widest void", "cell's_gap_eV": {"r²SCAN": 0.97, "HSE06": 2.04, "DD-PBE0": 2.78, "HISS": 2.94, "HSE06, relaxed": 2.08}, "charges": [{"charge": "0", "starting_structures": "158", "it_is": "two hydroxyls", "its_anions": [{"atom": "O", "its_metals_(and_how_many_O_each_has)": "In at 2.15 Å (6 O), In at 2.31 Å (6 O)", "Bader_charge_e": -1.27}, {"atom": "O", "its_metals_(and_how_many_O_each_has)": "Zn at 2.25 Å (5 O), In at 2.35 Å (6 O), In at 2.42 Å (5 O)", "Bader_charge_e": -1.27}], "hydrogen": [{"nearest_O_Å": 0.977, "next_O_Å": 1.78, "between_those_O_Å": 2.65, "nearest_O's_metals": "In at 2.15 Å (6 O), In at 2.31 Å (6 O)", "other_H_Å": 6.923, "Bader_charge_e": 0.58}, {"nearest_O_Å": 0.969, "next_O_Å": 2.47, "between_those_O_Å": 3.24, "nearest_O's_metals": "Zn at 2.25 Å (5 O), In at 2.35 Å (6 O), In at 2.42 Å (5 O)", "other_H_Å": 6.923, "Bader_charge_e": 0.56}], "from_the_chosen_site_Å": 6.81, "film's_change": {"furthest_move": "Zn by 1.52 Å", "move_over_0.5_Å": "1 Zn, 2 O, 1 Ga and 1 In", "bonds_broken": "2 In–O and 2 Zn–O", "bonds_made": "2 In–O and 4 Zn–O"}, "its_own_atoms'_wavenumbers_cm⁻¹": [3703, 3463, 1080, 780, 750, 638, 439, 311, 301, 288, 228, 183], "formation_energy_eV": {"r²SCAN": -1.38, "HSE06": -1.04, "DD-PBE0": -1.07, "HISS": -1.19, "HSE06, relaxed": -1.01}, "to_add_for_a_free_energy_eV": {"against": "0.01 bar of H₂O", "100 °C": 0.81}, "lowest_form_of_the_other_sort": {"it_is": "a whole molecule", "its_anions": [{"atom": "O", "its_metals_(and_how_many_O_each_has)": "Ga at 2.32 Å (5 O), In at 2.35 Å (6 O)", "Bader_charge_e": -1.33}], "hydrogen": [{"nearest_O_Å": 1.018, "next_O_Å": 1.58, "between_those_O_Å": 2.58, "nearest_O's_metals": "Ga at 2.32 Å (5 O), In at 2.35 Å (6 O)", "other_H_Å": 1.663, "Bader_charge_e": 0.64}, {"nearest_O_Å": 1.013, "next_O_Å": 1.5, "between_those_O_Å": 2.5, "nearest_O's_metals": "Ga at 2.32 Å (5 O), In at 2.35 Å (6 O)", "other_H_Å": 1.663, "Bader_charge_e": 0.62}], "from_the_chosen_site_Å": 2.12, "film's_change": {"furthest_move": "O by 0.55 Å", "move_over_0.5_Å": "1 O", "bonds_broken": "1 In–O"}, "atoms_within_3.5_Å_xyz": "O 0.00 0.00 0.00; H -0.93 -0.25 0.32; H 0.67 -0.71 0.29; Ga 0.90 0.48 -2.08; In -0.66 2.26 -0.01; O -2.31 -0.39 0.86; O 2.34 0.51 -0.89; O 1.61 -1.97 0.43; O -0.50 1.75 -2.01; O -0.78 1.88 2.06; Zn -2.42 -1.53 -0.63; O 0.57 -1.22 -2.74; In -1.46 -0.05 2.80; O -1.08 -2.85 -1.24; O 1.49 2.87 0.64; In 1.06 -2.83 -1.37; O 1.17 -0.01 3.21; Ga 3.31 -0.97 -0.25; Zn 0.98 -2.47 2.27", "its_own_atoms'_wavenumbers_cm⁻¹": [2744, 2654, 1593, 1098, 1006, 885, 367, 316, 202], "formation_energy_eV": {"r²SCAN": -0.16, "HSE06": 0.16, "DD-PBE0": 0.14, "HISS": 0.05, "HSE06, relaxed": 0.16}, "to_add_for_a_free_energy_eV": {"against": "0.01 bar of H₂O", "100 °C": 0.83}}}], "two_hydroxyls_over_the_whole_molecule_eV": {"r²SCAN": -1.22, "HSE06": -1.2, "DD-PBE0": -1.21, "HISS": -1.24, "HSE06, relaxed": -1.16}, "notes": ["At charge 0, the film doesn't go back once the defect is undone, but in r²SCAN stays 0.09 eV over where it began."], "note_on_the_runs": "A run of rough relaxations has up to four, with the time of all and the steps of the longest.", "run_times": ["rough r²SCAN relaxations of a search, in our DFT code, 42 runs (168 to 171 atoms): 193 to 2,338 s each on 4 vCPUs (AMD EPYC, Intel Xeon).", "relaxations with a learned potential, and not DFT (171 atoms): 6 s on one shared H100.", "r²SCAN relaxation and single point, in our DFT code, 4 runs (168 to 171 atoms): 183 to 369 s each on 8 vCPUs (AMD EPYC, Intel Xeon).", "single points in HSE06, DD-PBE0, HISS, with the search for lower states, in our DFT code, 2 runs (171 atoms): 46 to 100 s each on one H100.", "HSE06 relaxation and single point, in our DFT code, 2 runs (171 atoms): 30 to 31 s each on one H100.", "r²SCAN force constants by finite differences, in our DFT code, 3 runs (168 to 171 atoms): 357 to 2,515 s each on 8 vCPUs (Intel Xeon).", "the molecule H₂O in each method, with its modes, in our DFT code (3 atoms): 270 s on 8 vCPUs (AMD EPYC).", "rough r²SCAN relaxations of a search, in our DFT code (168 atoms): 79 s on 8 vCPUs (AMD EPYC).", "single points in HSE06, DD-PBE0, HISS, with the search for lower states, in our DFT code (168 atoms): 52 s on one H200.", "HSE06 relaxation and single point, in our DFT code (168 atoms): 21 s on one H200.", "single points in r²SCAN, HSE06, DD-PBE0, HISS, with the search for lower states, in our DFT code (168 atoms): 120 s on one H200.", "single points in HSE06, with the search for lower states, in our DFT code (168 atoms): 35 s on one H200."]}